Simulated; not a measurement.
{"formula": "LiCr2PaO8", "space_group": "I-4m2", "property": "relaxed structure and formation energy", "method": {"name": "r²SCAN", "program": "dft", "known_error": "On compounds of Pa to Cm in our tests, with or without rVV10, it missed over 50 measured formation enthalpies by 0.07 to 0.08 eV per atom and 147 volumes by 2.2% on average. Its competing phases and elements may have used any of our builds. Put on one zero, their energies agreed within 0.13 meV per atom in nine of ten, but about one magnetic run in fifty ended in another state."}, "notes": ["A learned potential took the relaxation's first steps, and DFT finished it. No distortion of lower symmetry was looked for, except any that an order of spins or orbitals brings, so the crystal may be unstable against one.", "The values with spin–orbit coupling rest on a further run, with no atom moved and the spins started along c. All the others leave it out. With Pa to Cm we haven't tested the coupling's effect on the formation energy against measurement, and it can differ much between functionals and between programs.", "The hull is built from a list of measured and predicted phases of these elements, in the same method. Most of those were relaxed by a learned potential and then loosely by DFT, which in a few left the potential's cell as it was.", "In our tests the cohesive energies of 22 transition metals missed by 0.4 eV per atom on average, and a compound carries its elements' errors in proportion.", "In our tests the cohesive energies of Th to Cm missed by up to 1 eV per atom.", "A label such as Cr1 counts that element's sites, in the structure's order.", "Our list of phases has no other structure of this formula, so none was compared.", "Few compounds of Pa have been made, so a missing competing phase is likelier than usual.", "Protactinium has no stable isotope, so this crystal is radioactive.", "Its gap is called direct or indirect in the zone of the magnetic cell, which is twice as large as the crystal's primitive cell and folds its bands.", "r²SCAN can choose the wrong magnetic order, or give one to a crystal that really has none."], "caution": "Some of these results are doubtful; see the notes after them.", "values": {"formation_energy_eV_per_atom": -2.5, "energy_above_hull_meV_per_atom": 85, "cohesive_energy_eV_per_atom": 5.64, "band_gap_eV": 0.67, "gap_is_direct": false, "least_direct_gap_eV": 0.75, "density_g_per_cm3": 5.11, "volume_Å3_per_atom": 12.73, "magnetic_order": "antiferromagnetic", "kind_of_order_is_decided_in_this_method": true, "net_moment_μB_per_formula_unit": 0.0, "formation_energy_with_spin_orbit_eV_per_atom": -2.509, "band_gap_with_spin_orbit_eV": 0.67, "dimensions_of_bonding": 3, "is_polar": false, "nearest_neighbours_Å": {"Cr–O": 1.64, "Pa–O": 2.13, "Li–O": 2.25}, "neighbours": {"Li": "8 O (4 at 2.25 and 4 at 2.56 Å) [distorted LiO₈ triangular dodecahedron]", "Cr1": "4 O at 1.75 Å [CrO₄ tetrahedron]", "Cr2": "4 O at 1.64 Å [CrO₄ tetrahedron, angles 103 to 113°]", "Pa": "8 O (4 at 2.13 and 4 at 2.52 Å)", "O1": "1 Cr at 1.75 Å, 1 Pa at 2.13 Å and 1 Li at 2.56 Å", "O2": "1 Cr at 1.64 Å, 1 Li at 2.25 Å and 1 Pa at 2.52 Å"}, "shortest_distances_of_other_pairs_Å": {"Li–Cr": 3.19, "Cr–Pa": 3.19, "Li–Pa": 3.81, "Cr–Cr": 3.81}, "lowest_mixture_of_other_formulas": [{"formula": "LiCr3O8", "space_group": "Pnnm", "share_of_atoms": 0.5, "formation_energy_eV_per_atom": -2.028, "structure_is_from": "the Materials Project"}, {"formula": "Pa2O5", "space_group": "R-3m", "share_of_atoms": 0.292, "formation_energy_eV_per_atom": -3.848, "structure_is_from": "our own calculations"}, {"formula": "Li2CrO4", "space_group": "R-3", "share_of_atoms": 0.146, "formation_energy_eV_per_atom": -2.143, "structure_is_from": "the Materials Project"}, {"formula": "CrO2", "space_group": "P4_2/mnm", "share_of_atoms": 0.062, "formation_energy_eV_per_atom": -2.185, "structure_is_from": "the Materials Project"}], "energy_above_that_mixture_meV_per_atom": 85}, "structure": {"cell": {"a": 6.917, "c": 6.383}, "sites": [["Li", "2a", 0, 0, 0], ["Cr", "2b", 0, 0, 0.5], ["Cr", "2c", 0, 0.5, 0.25], ["Pa", "2d", 0, 0.5, 0.75], ["O", "8i", 0.2018, 0, 0.3357], ["O", "8i", 0.3146, 0, 0.911]], "relaxed_in": "r²SCAN", "before_relaxation": {"source": "a calculated one from the Alexandria database", "space_group": "I-4m2", "cell": {"a": 7.008, "c": 6.454}, "sites": [["Li", "2a", 0, 0, 0], ["Cr", "2b", 0, 0, 0.5], ["Cr", "2c", 0, 0.5, 0.25], ["Pa", "2d", 0, 0.5, 0.75], ["O", "8i", 0.2044, 0, 0.3336], ["O", "8i", 0.3147, 0, 0.9122]]}}, "notes_on_the_results": {"notes": ["Through its 8 O, Li shares edges with 2 Cr and 4 Pa, and corners with 4 Cr. Through its 4 O, Cr1 shares edges with 2 Li, and corners with 4 Pa. Through its 4 O, Cr2 shares edges with 2 Pa, and corners with 4 Li. Through its 8 O, Pa shares edges with 4 Li and 2 Cr, and corners with 4 Cr.", "The formation energy is relative to bcc Li, antiferromagnetic bcc Cr, tetragonal Pa and O₂ molecules.", "Without a U, the gap in r²SCAN of a compound with moments on an open d shell can be several times too narrow."]}, "run_times": {"relaxation_and_ground_state": ["The learned potential PET-OMat, first guess at the structure, which DFT may not use (12 atoms): 11 s on 4 vCPUs (AMD EPYC).", "r²SCAN single point, 12 runs: from 8 s (12 atoms, 5×5×5 k-mesh, light settings) to 30 s (24 atoms, 54 k-points, spin-polarised, light settings) on 4 vCPUs, summing to 3.7 min.", "r²SCAN single point, 7 runs (spin-polarised): from 13 s (24 atoms, 96 k-points, light settings) to 24 s (24 atoms, 108 k-points, light settings) on 16 vCPUs (AMD EPYC), summing to 2.0 min.", "r²SCAN relaxation, 2 runs (12 atoms): 10 s (256 k-points, 3 steps) and 12 s (5×5×5 k-mesh, spin-polarised, 6 steps) on 16 vCPUs (AMD EPYC).", "r²SCAN relaxation (12 atoms, 5×5×5 k-mesh, 8 steps): 17 s on 4 vCPUs (Intel Xeon).", "r²SCAN single point with band energies, 4 runs (24 atoms, spin-polarised): from 8 s (36 k-points, bands at 12 k-points) to 30 s (128 k-points, bands at 61 k-points) on 16 vCPUs (AMD EPYC), summing to 85 s.", "r²SCAN+SOC single point with band energies (24 atoms, 36 k-points, bands at 12 k-points): 24 s on 16 vCPUs (AMD EPYC).", "Together these used 84 vCPU-minutes."]}}